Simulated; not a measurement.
{"formula": "KAcPdO3", "space_group": "C2/m", "property": "effective masses", "method": {"name": "r²SCAN without spin–orbit coupling or phonons, as the bare bands' conductivity masses, averaged over each edge's carriers at 300 K", "program": "The DFT code and BoltzTraP2 26.3.1"}, "notes": ["A carrier's mass is the harmonic mean over directions.", "The distance to the next band is the least at one k-point, among the states within 0.1 eV of the edge.", "Values are capped at 50 mₑ. A heavier mass is only rough, and the interpolation's noise can make it far too light.", "Coordinates of k are in the reciprocal axes of the conventional cell."], "caution": "Some of these results are doubtful; see the notes after them.", "structure": {"cell": {"a": 13.8, "b": 4.041, "c": 7.56, "beta": 106.54}, "sites": [["K", "4i", 0.1392, 0, 0.0664], ["Pd", "4i", 0.494, 0, 0.7332], ["Ac", "4i", 0.1507, 0, 0.5898], ["O", "4i", 0.0065, 0, 0.2976], ["O", "4i", 0.3375, 0, 0.6395], ["O", "4i", 0.3511, 0, 0.2023]], "relaxed_in": "r²SCAN", "starting_structure": "a calculated one from the Alexandria database"}, "values": {"electron_mass_mₑ": 0.48, "electron_masses_by_direction_mₑ": {"along b": 0.17, "along a": 1.9, "normal to the ab plane": "over 50"}, "electron_density_of_states_mass_mₑ": 1.7, "effective_density_of_conduction_states_at_300_K_per_cm3": 5.8e+19, "conduction_bottom_at": "zone-boundary point k = (1, 0, 0)", "distance_to_the_next_conduction_band_eV": 0.1, "hole_mass_mₑ": 3.4, "hole_masses_by_direction_mₑ": {"along b": 1.3, "at 2° from c": 9.6, "at 2° from the normal to the bc plane": "over 50"}, "hole_density_of_states_mass_mₑ": 6.6, "effective_density_of_valence_states_at_300_K_per_cm3": 4.2e+20, "valence_top_at": "near k = (0, 0.48, 0)", "distance_to_the_next_valence_band_eV": 0.23}, "ground_state": {"method": "r²SCAN", "program": "dft", "energy_above_hull_meV_per_atom": 0, "magnetic_order": "none"}, "notes_on_the_results": {"notes": ["Electrons, whose edge lies at the zone-boundary point k = (1, 0, 0): 0.17 mₑ along b, 1.89 along a and 61 normal to the ab plane, with a harmonic mean of 0.48. Their density-of-states mass, with all bands and valleys, is 1.74 mₑ. At the edge's own wavevector, the next band lies 0.22 eV higher. Among the states within 0.1 eV of the edge, that vertical distance falls to about 0.10 eV.", "Holes, whose edge lies at a point near k = (0, 0.48, 0): 1.32 mₑ along b, 9.57 at 2° from c and 57 at 2° from the normal to the bc plane, with a harmonic mean of 3.41. Their density-of-states mass, with all bands and valleys, is 6.58 mₑ. At the edge's own wavevector, the next band lies 0.29 eV lower. Among the states within 0.1 eV of the edge, that vertical distance falls to about 0.23 eV.", "The gap of these bands, 0.54 eV, is well under HSE06's with spin–orbit coupling, 1.97, so a light band's mass is probably too light.", "The remaining notes are on the crystal's structure and ground state.", "In our tests on compounds of Rh, Ir, Pd, Pt or Au with oxygen or a halogen, so narrow a gap in r²SCAN was typically 45 to 65% narrower than HSE06's, which may itself be too wide."], "on_the_method": {"known_error": "We have no test on bands as narrow as its holes', whose masses depend strongly on the functional, and whose real carriers often hop as small polarons."}}, "run_times": {"this_property": ["r²SCAN single point with band energies, 5 runs (12 atoms, 108 k-points): from 13 s (bands at 254 k-points) to 44 s (bands at 320 k-points) on 16 vCPUs, summing to 2.1 min.", "BoltzTraP2, band interpolation and Boltzmann transport (12 atoms, 6 bands, 570 irreducible k-points): 7 s on 4 vCPUs (AMD EPYC).", "Together these used 34 vCPU-minutes."]}}